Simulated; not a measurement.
{"title": "Selective deposition: HfCl₄ [hafnium tetrachloride] on a layer of the inhibitor Hacac [acetylacetone (enol)] on bare W(110)", "layer": {"each_molecule_binds_by": "Hacac → C₅H₇O₂* + ½ H₂", "molecules_in_the_full_cell": 4, "molecules_per_nm2": 2.7, "note": "The layer is taken as given here, whether or not it would form and last at a process's temperature."}, "notation": "A star marks what is bound to the surface, and an inhibitor's group is written as its formula in square brackets.", "series": [{"series": "Selective deposition: HfCl₄ [hafnium tetrachloride] on a layer of Hacac [acetylacetone (enol)] on each surface", "what_changes": "the surface"}, {"series": "Selective deposition: each precursor on a layer of Hacac [acetylacetone (enol)] on bare W(110)", "what_changes": "the precursor"}, {"series": "Selective deposition: HfCl₄ [hafnium tetrachloride] on a layer of each inhibitor on bare W(110)", "what_changes": "the inhibitor"}], "method": {"slab": "The slab was cut from the bulk crystal, with 4 atomic layers. The lowest 2 are held at the bulk's places. Its pattern was then repeated in a wider cell. Learned potentials proposed the layer's packing. For this record DFT relaxed all but the 42 held atoms of the slab's 140 (W₈₄C₂₀H₂₈O₈), in a periodic cell of 12.94 by 12.94 Å at 118° (1.48 nm²) that is 27.5 Å high. Those atoms and that height are the full layer's.", "dft": "Plane-wave PAW DFT, with a cutoff of 540 eV (around which the plane waves fade out), a 2×2 mesh of k-points shifted from Γ by 0.5 and 0.5 of a step, Gaussian smearing of 0.2 eV and a dipole correction. Each gas is one molecule in a box, at the same cutoff. Structures were converged on r²SCAN+rVV10's own forces, to 0.05 eV/Å, or at worst 0.1, unless a doubt says otherwise, by our optimiser, in which a learned potential only chooses the next point. Each energy is then a single point with a search for lower electronic states, magnetic ones included. The values in optB88-vdW and rev-vdW-DF2 are such single points on r²SCAN+rVV10's structures, and not those methods' own minima or saddles.", "search": "The structures were proposed by the potential PET-MAD (PET-MAD-S 1.6, learned from r²SCAN without spin), with D3(BJ) added. For binding, the whole precursor was dropped on the layer from up to 32 starts, and the lowest were briefly annealed with the layer. A reaction's own start counts as bound too, unless the potential's way in to it has a hump that would hinder it. A lower start behind such a hump is noted, or listed as a reaction if it binds by over 1.8 eV. Each search's energies count from the lowest, in DFT, of a few forms of the layer alone, among them any lower one that it had itself made. These reactions were searched, unless a note says otherwise: the sort that is fastest on the clean face and up to two others, at the roomiest places that the layer leaves, and the likeliest of a few sorts of attack on the inhibitor. For each, the precursor was lowered into the layer from up to 32 starts, held with its bonds half made, and annealed. The lowest structures were climbed to saddles, or scanned along those bonds. Where the top was low, the precursor was also drawn back out by stages, to look for a higher point on its way in. DFT then converged the best path's top and its products, but didn't follow the path between them. A saddle has a negative curvature in DFT along the reacting bonds, and may have soft unstable motions besides. Where none was reached, the top is a structure that springs held, without the springs' energy, which can lie above or below the true saddle. Where the way in has a top too, the values are for the one whose free energy at 500 K is estimated to be higher, and each rate takes whichever is higher by its own method and temperature. A second learned potential also annealed some of the best structures, and its structure is used where DFT found that clearly lower. A lower pose or path, or another reaction altogether, may exist.", "states": "All of these are r²SCAN+rVV10's, unless a key names another method. An atom's number is its place in the cell, and a bonded neighbour is any atom within about 1.3 times the sum of the covalent radii, which at a saddle can be a mere contact. Energies count from the surface before the step, with any arriving gas far away. The dipole is the whole cell's, and is positive where its positive end is on top. The room above a site is the mean distance to the inhibitors' nearest heavy atom from points 1.5, 3 and 4.5 Å above it, each counted up to 6 Å. Positions are those of the precursor and the atoms that hold it, with the vacuum along +z.", "rates": "Rates are by transition-state theory, from each named method's energies on r²SCAN+rVV10's structures, with a value for each temperature. The spread is the range of the methods' logarithms. rev-vdW-DF2 and optB88-vdW are close kin, so their agreement shows little. Gases are ideal, with their translation, rigid rotation, symmetry number and spin. Vibrations from the clean face are r²SCAN+rVV10's harmonic ones for the same sort of state without the inhibitor, so they leave out any entropy that crowding takes. Estimated vibrations come from a rule of ours, which turns a gas's rigid motions into soft vibrations and is fitted to calculated ones, so their prefactors are only typical ones. On 919 calculated states, most of them outside that fit, it misses the free energy's thermal part by 12% on average (about 13-fold in a rate at 280 °C), and by far more with bulky ligands, so it's shifted to match a like calculated state where there is one. Every site is taken to cover 0.2 nm², to match the calculated one, to ignore its neighbours and to trap each molecule that strikes it while it's empty. Desorption follows from that by detailed balance. “At once” marks a constant over kT/h, about 10¹³ s⁻¹, where this theory fails and no spread is given. A reaction's rate is how fast an unreacted site is converted for good, if that were its only reaction. A product can fall back until its by-product leaves, or until a further step uses it up, which is assumed to take a second. Only the time that a site spends unreacted is counted, so a rate can exceed that step's. The rate includes the wait for a molecule, so it can't exceed the collisions, and methods that all reach that limit may still differ on the barrier. Tunnelling, other conformers and a weakly bound molecule's free gliding are left out, so the spread isn't the whole error. These are single steps on an ideal face, and not rates of growth."}, "known_errors": ["This method's transition states missed our check against measurements: r²SCAN+rVV10 put 18 of 19, mostly of small molecules on silicon and metals, lower against the gas than experiments do, and was off by 0.38 eV on average (76% of their mean size, or 3.7 decades in a rate at 250 °C), and rev-vdW-DF2 by 0.30 eV (59%). A second check judged r²SCAN+rVV10's mean errors by pass marks that we fixed beforehand. Its measurements are mostly of small molecules, and its desorptions mostly of weakly bound ones, near 200 K. The 55 free-energy barriers to desorption from metals were 22% off, mostly too high, which passes, but is no better than guessing one value for all (rev-vdW-DF2 was 30% off, mostly too low, and misses). Without Au and Ag r²SCAN+rVV10's error is 32%, which would miss. The 31 on bare oxides and graphite were 18% off, which passes (rev-vdW-DF2 was 29% off, and misses). The 20 prefactors of desorption were 1.5 decades off, mostly too high, which only just passes, but is no better than guessing one value for all. The 16 free-energy barriers to a first reaction on metals were 26% off, mostly too low, which misses (rev-vdW-DF2 was 26% off, mostly too low, and misses). The 14 free-energy barriers to a layer's decomposition on metals were 51% off, mostly too high, which misses, and is no better than guessing one value for all (rev-vdW-DF2 was 50% off, and misses). The worst was four times too high, in a perfect layer that left its fragments no free site, and 3 more layers gave no value. The 10 chances that a precursor reacts at a collision were 4.2 decades off, too high in 8, which misses, and is no better than guessing one value for all (rev-vdW-DF2 was 4.0 decades off, too high in 8, and misses). About half of those references are our estimates from the dose that saturates a face, whereas the calculation is for its best site. The 12 chances that H₂ or CH₄ reacts at a collision with a metal were 1.6 decades off, too high in 12, which passes (rev-vdW-DF2 was 1.0 decades off, too high in 10, and passes). The 43 full layers' densities were 27% off, which misses. On metals the outcome was right for 42 of 43 molecules that react on heating, and 18 of 27 that leave whole, which misses. Another 5 of its slowest cases hadn't ended. No rate was checked for a precursor of Mo, Ru or Hf, on a native oxide, or for any precursor on a layer.", "The layer is one packing in a small periodic cell, on an ideal slab, and a missing molecule repeats in every cell. A real layer has a range of gaps, and boundaries and dirt, and can spread aside to make room. A co-reactant can also change it, as by hydrolysing a silane's remaining ligands. So these numbers don't say whether a real film grows. No barrier in a layer has been checked against a measurement.", "Forty cases on layers were searched again, from another seed and with twice the effort. In r²SCAN+rVV10, 76 bound states moved by 0.06 eV on average (5% of the binding), and three were lower by 0.2 to 0.9 eV. 126 reactions' tops moved by 0.15 eV (13% of their mean distance from the gas's level): 12 were lower by 0.2 to 1.3 eV, and 14 higher by 0.2 to 1.0. So the fastest rate at 250 °C moved over a hundredfold on 17 of 75 faces. Both searches share their potentials and their rules for sites, and can miss the same path.", "Outside the rates, energies are electronic ones, extrapolated to no smearing, with no zero-point, thermal or entropy terms and no spin–orbit coupling. They hold for this slab and coverage, and the slab's size wasn't varied for this case.", "These are calculated steps on ideal slabs, and no forecast of whether or where a film grows, even where the methods agree. A rule that we built on such steps called 22 of 50 published cases of selective deposition rightly (44%), where always saying “no selectivity” gets 25."], "on_the_full_layer": {"the_layer_alone": {"room_above_the_roomiest_site_Å": 2.2, "work_function_eV": 3.41, "dipole_e_Å": 1.35}, "binding": {"value": {"quantity": "adsorption energy of the whole precursor, which is negative where it binds", "eV": {"r²SCAN+rVV10": -0.41, "optB88-vdW": -0.48, "rev-vdW-DF2": -0.32}, "agreement": "The slab's 3 methods with dispersion agree on the sign, and span 0.16 eV, or 39% of r²SCAN+rVV10's value."}, "held_by": "no bond or hydrogen bond, going by distances", "shortest_distances_Å": {"its Hf to an inhibitor's H": 2.77}, "height_of_its_Hf_above_the_undisturbed_layer's_highest_heavy_atom_Å": 3.1, "bader_charge_of_the_bound_molecule_e": -0.01}, "reactions": [{"sort": "scission of its Hf–Cl bond", "equation": "HfCl₄ → HfCl₃* + Cl*"}, {"sort": "an attack at the O that anchors the inhibitor, with a ligand going to the face's W", "equation": "[C₅H₇O₂]* + HfCl₄ → Cl* + [C₅H₇O₂]HfCl₃*"}], "rates": {"celsius": [150, 250, 350], "gas_pressure_Pa": 10, "log10_collisions_with_a_site_per_second": [4.2, 4.1, 4.1], "the_whole_molecule": {"vibrations": "estimated", "entropy_of_adsorption_J_per_mol_K_at_250_C_and_1_bar": -164, "desorption": {"log10_rate_constant_per_second": {"r²SCAN+rVV10": ["at once", "at once", "at once"], "rev-vdW-DF2": ["at once", "at once", "at once"], "optB88-vdW": [12.1, 13.0, "at once"]}}, "log10_share_of_sites_taken_if_it_did_not_react": {"r²SCAN+rVV10": [-8.8, -9.5, -10.0], "rev-vdW-DF2": [-9.8, -10.4, -10.7], "optB88-vdW": [-8.0, -8.9, -9.4], "spread": [1.8, 1.5, 1.3]}}, "reactions": [{"equation": "HfCl₄ → HfCl₃* + Cl*"}, {"equation": "[C₅H₇O₂]* + HfCl₄ → Cl* + [C₅H₇O₂]HfCl₃*, where the inhibitor's group is in square brackets", "note": "By r²SCAN+rVV10 at 150 °C its product mostly falls back, so its rate rests on the assumed further step, and would be higher if that is quicker.", "vibrations": "estimated", "over_its_transition_state_from_the_bound_molecule": {"log10_prefactor_per_second_at_250_C": 11.3, "log10_rate_constant_per_second": {"r²SCAN+rVV10": [0.6, 2.6, 4.0], "rev-vdW-DF2": [-0.5, 1.7, 3.3], "optB88-vdW": [-0.7, 1.6, 3.2], "spread": [1.3, 1.0, 0.8]}}, "log10_rate_per_site_per_second_if_it_were_the_only_reaction": {"r²SCAN+rVV10": [-14.1, -14.1, -14.0], "rev-vdW-DF2": [-15.9, -15.5, -15.2], "optB88-vdW": [-14.4, -14.4, -14.3], "spread": [1.8, 1.4, 1.2]}}]}}, "on_the_layer_with_one_molecule_missing": {"the_layer_alone": {"room_above_the_roomiest_site_Å": 3.9, "work_function_eV": 3.65, "dipole_e_Å": 1.14}, "binding": {"value": {"quantity": "adsorption energy of the whole precursor, which is negative where it binds", "eV": {"r²SCAN+rVV10": -3.0, "optB88-vdW": -2.6, "rev-vdW-DF2": -2.57}, "agreement": "The slab's 3 methods with dispersion agree on the sign, and span 0.43 eV, or 14% of r²SCAN+rVV10's value."}, "held_by": "bonding of its Hf to the face's W and bonding of its Cl to the face's W", "shortest_distances_Å": {"its Cl to the face's W": 2.52, "its Hf to the face's W": 2.81}, "height_of_its_Hf_above_the_undisturbed_layer's_highest_heavy_atom_Å": -0.9, "bader_charge_of_the_bound_molecule_e": -0.73}, "reactions": [{"sort": "scission of its Hf–Cl bond", "equation": "HfCl₄ → HfCl₃* + Cl*", "outcome": "DFT converged a saddle, which in the learned potential leads from the whole precursor to the products. On the way in between the inhibitors, the potential found no hump that lay above both its own top of the reaction and a level 1.1 eV under the gas.", "values": [{"quantity": "energy of the saddle, from the layer and the gas apart", "eV": {"r²SCAN+rVV10": -2.88, "optB88-vdW": -2.47, "rev-vdW-DF2": -2.47}, "agreement": "The slab's 3 methods with dispersion agree on the sign, and span 0.41 eV, or 14% of r²SCAN+rVV10's value."}, {"quantity": "barrier, from the bound precursor to the saddle", "eV": {"r²SCAN+rVV10": 0.11, "optB88-vdW": 0.13, "rev-vdW-DF2": 0.1}, "agreement": "The slab's 3 methods with dispersion span 0.03 eV, or 27% of r²SCAN+rVV10's value."}, {"quantity": "that top less the same reaction's on the clean face, each from its own reactants apart, in its own cell and at its own best site, which needn't be the same one", "eV": {"r²SCAN+rVV10": 0.14, "optB88-vdW": -0.03, "rev-vdW-DF2": 0.15}, "agreement": "The slab's 3 methods with dispersion lie on both sides of zero, and span 0.18 eV, or 129% of r²SCAN+rVV10's value."}, {"quantity": "reaction energy with all the products on the surface, from the layer and the gas apart", "eV": {"r²SCAN+rVV10": -2.96, "optB88-vdW": -2.5, "rev-vdW-DF2": -2.53}, "agreement": "The slab's 3 methods with dispersion agree on the sign, and span 0.46 eV, or 16% of r²SCAN+rVV10's value."}], "states": [{"state": "the reaction's top", "energy_eV": -2.88, "lengths_Å": {"Hf127–Cl128": 2.99, "Hf127–W65": 2.97, "Cl128–W70": 2.51}, "height_of_its_Hf_above_the_undisturbed_layer's_highest_heavy_atom_Å": -0.9, "bonded_neighbours_Å": {"W65": "Cl131 2.59, 10 W at 2.65 to 3.25, Hf127 2.97", "W70": "Cl128 2.51, 10 W at 2.69 to 3.21, Hf127 3.10", "Hf127": "Cl130 2.38, Cl131 2.42, Cl129 2.45, Cl128 2.99, W69 2.81, W65 2.97, W70 3.10, W64 3.27", "Cl128": "W70 2.51, W75 2.84, Hf127 2.99"}, "bader_charges_e": {"W65": 0.08, "W70": 0.12, "Hf127": 1.88, "Cl128": -0.67}, "work_function_eV": 4.09, "dipole_e_Å": 0.79}, {"state": "the products on the surface", "energy_eV": -2.96, "lengths_Å": {"Hf127–Cl128": 3.57, "Hf127–W65": 2.99, "Cl128–W70": 2.56}, "height_of_its_Hf_above_the_undisturbed_layer's_highest_heavy_atom_Å": -0.9, "bonded_neighbours_Å": {"W65": "Cl131 2.60, 10 W at 2.64 to 3.24, Hf127 2.99", "W70": "Cl128 2.56, 10 W at 2.68 to 3.21, Hf127 3.25", "Hf127": "Cl130 2.38, Cl131 2.40, Cl129 2.42, W69 2.78, W65 2.99, W64 3.17, W70 3.25", "Cl128": "W75 2.49, W70 2.56, W71 2.83"}, "bader_charges_e": {"W65": 0.09, "W70": 0.09, "Hf127": 1.86, "Cl128": -0.65}, "work_function_eV": 3.99, "dipole_e_Å": 0.87}], "positions_Å": {"the reaction's top": "W64 2.39 3.80 12.75; W65 2.03 6.56 12.65; W70 4.59 7.61 12.69; W75 4.42 10.31 12.58; Hf127 3.64 5.79 15.02; Cl128 4.27 8.71 14.92; Cl129 2.40 3.70 15.33; Cl130 4.87 5.87 17.06; Cl131 1.48 6.87 15.16"}}, {"sort": "the reaction of a pose as DFT relaxed it", "equation": "HfCl₄ → its products* (Hf–Cl parted)", "outcome": "A pose that the learned potential had reached from the gas, with springs keeping the precursor whole, reacted as DFT relaxed it. No barrier before that pose was searched for.", "values": [{"quantity": "reaction energy with all the products on the surface, from the layer and the gas apart", "eV": {"r²SCAN+rVV10": -2.67, "optB88-vdW": -2.33, "rev-vdW-DF2": -2.3}, "agreement": "The slab's 3 methods with dispersion agree on the sign, and span 0.37 eV, or 14% of r²SCAN+rVV10's value."}], "states": [{"state": "the products on the surface", "energy_eV": -2.67, "height_of_its_Hf_above_the_undisturbed_layer's_highest_heavy_atom_Å": -0.8, "bonded_neighbours_Å": {"Hf127": "Cl130 2.36, Cl128 2.37, Cl129 2.41, W65 2.82, W69 3.11, W64 3.19, W70 3.27"}, "bader_charges_e": {"Hf127": 1.97}, "work_function_eV": 4.24, "dipole_e_Å": 0.66}]}], "not_searched": ["No further reaction was searched, since in the learned potential the precursor reacts freely with the face itself."], "rates": {"celsius": [150, 250, 350], "gas_pressure_Pa": 10, "log10_collisions_with_a_site_per_second": [4.2, 4.1, 4.1], "the_whole_molecule": {"vibrations": "estimated", "entropy_of_adsorption_J_per_mol_K_at_250_C_and_1_bar": -200, "desorption": {"log10_prefactor_per_second_at_250_C": 18.3, "arrhenius_activation_energy_eV_at_250_C": {"r²SCAN+rVV10": 2.93, "rev-vdW-DF2": 2.51, "optB88-vdW": 2.54}, "log10_rate_constant_per_second": {"r²SCAN+rVV10": [-16.7, -10.0, -5.4], "rev-vdW-DF2": [-11.6, -5.9, -2.0], "optB88-vdW": [-12.0, -6.2, -2.3], "spread": [5.1, 4.1, 3.4]}}, "log10_share_of_sites_taken_if_it_did_not_react": {"r²SCAN+rVV10": [0.0, 0.0, 0.0], "rev-vdW-DF2": [0.0, 0.0, 0.0], "optB88-vdW": [0.0, 0.0, 0.0], "spread": [0.0, 0.0, 0.0]}}, "reactions": [{"equation": "HfCl₄ → HfCl₃* + Cl*", "note": "By r²SCAN+rVV10 at 150 °C its product mostly falls back, so its rate rests on the assumed further step, and would be higher if that is quicker, as when its parts move apart on the metal or one of them desorbs.", "vibrations": "from the clean face and estimated", "over_its_transition_state_from_the_bound_molecule": {"log10_prefactor_per_second_at_250_C": 13.1, "arrhenius_activation_energy_eV_at_250_C": {"r²SCAN+rVV10": 0.16, "rev-vdW-DF2": 0.15, "optB88-vdW": 0.18}, "log10_rate_constant_per_second": {"r²SCAN+rVV10": [11.2, 11.6, 11.8], "rev-vdW-DF2": [11.3, 11.7, 11.9], "optB88-vdW": [11.0, 11.4, 11.7], "spread": [0.3, 0.3, 0.2]}}, "log10_reverse_rate_constant_per_second": {"r²SCAN+rVV10": [11.7, 11.9, 12.0], "rev-vdW-DF2": [11.9, 12.0, 12.1], "optB88-vdW": [12.2, 12.3, 12.4], "spread": [0.5, 0.4, 0.4]}, "log10_rate_of_first_reaching_its_product_per_site_per_second": {"r²SCAN+rVV10": [4.2, 4.1, 4.1], "rev-vdW-DF2": [4.2, 4.1, 4.1], "optB88-vdW": [4.2, 4.1, 4.1], "spread": [0.0, 0.0, 0.0]}, "log10_rate_per_site_per_second_if_it_were_the_only_reaction": {"r²SCAN+rVV10": [-0.5, -0.3, -0.2], "rev-vdW-DF2": [-0.5, -0.3, -0.2], "optB88-vdW": [-1.2, -0.9, -0.7], "spread": [0.7, 0.6, 0.5]}}, {"equation": "HfCl₄ → its products* (Hf–Cl parted)", "note": "No barrier was found on the path to its product. By r²SCAN+rVV10 at 150 °C its product mostly falls back, so its rate rests on the assumed further step, and would be higher if that is quicker.", "vibrations": "estimated", "log10_rate_per_site_per_second_if_it_were_the_only_reaction": {"r²SCAN+rVV10": [-3.9, -3.1, -2.5], "rev-vdW-DF2": [-3.3, -2.6, -2.1], "optB88-vdW": [-3.2, -2.5, -2.0], "spread": [0.7, 0.6, 0.5]}}]}}, "run_times": ["annealing of the layer with the learned potential PET-MAD and D3(BJ), 2 runs (126 to 140 atoms): 385 to 416 s each on 16 vCPUs (AMD EPYC).", "search for the precursor's poses on the layer with the learned potential PET-MAD and D3(BJ), 2 runs (131 to 145 atoms): 655 to 758 s each on 16 vCPUs (AMD EPYC).", "search for the precursor's reaction in the layer with the learned potential PET-MAD and D3(BJ), 3 runs (131 to 145 atoms): 2,013 to 3,300 s each on 16 vCPUs (AMD EPYC).", "r²SCAN+rVV10 relaxation of a molecule in the DFT code, with the learned potential PET-MAD choosing the steps (5 atoms): 19 s on 8 vCPUs (AMD EPYC).", "r²SCAN+rVV10 single point of a molecule in the DFT code, with a search for lower electronic states (5 atoms): 35 s on 8 vCPUs (AMD EPYC).", "r²SCAN+rVV10 relaxation, with the learned potential PET-MAD choosing the steps, 10 runs (126 to 145 atoms): 63 to 578 s each on 16 vCPUs (AMD EPYC, Intel Xeon).", "anneals by molecular dynamics, and relaxations with a learned potential, and not DFT, 7 runs (131 to 145 atoms): 120 to 177 s each on one shared H100.", "r²SCAN+rVV10 single point, with a search for lower electronic states, 12 runs (126 to 145 atoms): 932 to 2,014 s each on 16 vCPUs (AMD EPYC, Intel Xeon).", "r²SCAN+rVV10 search for a saddle in the DFT code, with the learned potential PET-MAD choosing the steps, 4 runs (131 to 145 atoms): 267 to 1,334 s each on 16 vCPUs (AMD EPYC, Intel Xeon).", "r²SCAN+rVV10 held relaxation, with the learned potential PET-MAD choosing the steps (145 atoms): 388 s on 16 vCPUs (AMD EPYC).", "rev-vdW-DF2 single point, with a search for lower electronic states, 12 runs (126 to 145 atoms): 474 to 681 s each on 16 vCPUs (AMD EPYC, Intel Xeon).", "optB88-vdW single point, with a search for lower electronic states, 12 runs (126 to 145 atoms): 401 to 1,525 s each on 16 vCPUs (AMD EPYC, Intel Xeon).", "rev-vdW-DF2 single point of a molecule in the DFT code, with a search for lower electronic states (5 atoms): 25 s on 8 vCPUs (AMD EPYC).", "optB88-vdW single point of a molecule in the DFT code, with a search for lower electronic states (5 atoms): 25 s on 8 vCPUs (AMD EPYC)."]}